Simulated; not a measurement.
{"material": "amorphous Hf₅₉Si₄₁ oxide", "nominal_atomic_percent": {"Hf": 19.67, "O": 66.67, "Si": 13.67}, "how_its_cells_were_made": "The learned potential PET-MAD-S 1.6 cooled 6 melts of about 102 atoms (starting temperature 4200 to 4500 K) at 91 to 98 K/ps, with its pressure corrected to DFT's, to 45% of their starting temperature, and then to 300 K in a few ps. VASP, in r²SCAN+rVV10 without spin, then relaxed each glass's atoms and volume at 0 K. Springs kept the hot anions from pairing. So fast a quench leaves more disorder than a real glass has, and the composition may really crystallise or unmix.", "cell": "Number 2 of 6. One cell's values scatter about the glass's.", "atoms_in_the_cell": {"Hf": 20, "O": 68, "Si": 14}, "structure": {"method": "A learned potential's quench, last relaxed in r²SCAN+rVV10 by our DFT code.", "cubic_cell_side_angstrom": 11.053, "positions_angstrom": {"Hf": [[9.34, 0.86, 4.24], [9.15, 5.37, 1.95], [7.81, 3.16, 0.14], [9.44, 8.37, 4.34], [1.61, 1.39, 5.45], [0.65, 4.39, 10.89], [3.66, 4.78, 9.68], [10.15, 8.7, 9.38], [1.37, 5.74, 7.47], [8.71, 0.63, 9.47], [1.14, 0.77, 8.7], [8.54, 6.02, 7.21], [7.09, 6.5, 9.95], [2.82, 4.16, 2.33], [10.98, 1.4, 0.68], [1.63, 9.1, 5.59], [4.66, 7.22, 7.8], [6.17, 4.61, 3.21], [10.06, 3.01, 6.75], [6.85, 7.82, 2.08]], "O": [[8.8, 7.04, 5.64], [7.82, 0.76, 3.01], [0.51, 7.22, 8.81], [9.87, 7.28, 2.57], [9.26, 10.15, 8.05], [0.84, 3.32, 1.6], [7.67, 3.84, 2.0], [8.47, 2.08, 5.68], [8.95, 1.47, 0.25], [6.51, 10.06, 1.39], [5.07, 4.1, 1.36], [10.62, 0.07, 10.06], [10.76, 9.02, 6.28], [7.89, 8.86, 3.25], [4.89, 7.08, 5.78], [1.79, 2.99, 3.76], [10.52, 4.98, 7.33], [0.87, 2.3, 10.2], [10.84, 2.49, 4.85], [1.85, 10.78, 6.64], [6.07, 1.56, 1.23], [10.36, 1.79, 2.66], [7.75, 9.96, 10.07], [0.43, 7.62, 4.53], [8.92, 7.15, 8.97], [10.55, 0.56, 6.11], [0.01, 6.16, 0.72], [1.57, 5.45, 5.52], [2.81, 7.56, 4.39], [1.66, 5.71, 2.87], [7.43, 4.59, 9.91], [5.08, 10.45, 10.27], [6.69, 6.74, 7.84], [3.09, 7.65, 9.48], [2.58, 4.84, 0.4], [4.55, 9.28, 7.96], [3.45, 5.52, 7.76], [5.1, 6.1, 9.68], [3.54, 1.38, 5.17], [5.25, 0.21, 3.39], [1.04, 0.03, 1.48], [2.95, 0.28, 9.11], [9.66, 4.04, 0.31], [1.58, 4.62, 9.13], [1.16, 2.28, 7.2], [10.25, 8.59, 0.24], [4.26, 5.42, 3.65], [6.16, 8.11, 11.04], [1.05, 8.55, 2.05], [8.28, 4.1, 6.78], [5.16, 7.75, 3.12], [7.03, 1.88, 9.63], [5.26, 0.79, 8.1], [4.94, 2.71, 3.32], [10.28, 4.45, 3.31], [7.99, 6.6, 0.72], [8.67, 10.15, 5.37], [1.0, 9.58, 8.87], [4.61, 3.05, 9.51], [3.28, 2.26, 1.38], [6.66, 4.1, 4.95], [10.39, 10.15, 3.39], [2.22, 7.83, 7.11], [9.67, 1.94, 8.33], [1.75, 10.41, 4.0], [7.43, 6.13, 3.1], [6.15, 1.67, 5.42], [6.19, 3.11, 7.42]], "Si": [[4.81, 2.5, 1.62], [1.85, 8.22, 8.71], [6.36, 9.69, 10.84], [6.47, 0.33, 2.33], [4.4, 10.66, 8.79], [10.92, 7.65, 1.37], [5.72, 2.24, 8.66], [0.83, 10.05, 2.68], [0.18, 3.13, 3.26], [9.77, 10.27, 6.54], [4.94, 1.44, 4.44], [7.07, 2.96, 6.04], [1.53, 6.45, 4.26], [4.36, 6.97, 4.28]]}}, "density": {"method": "The volume that VASP's r²SCAN+rVV10 gave after the learned potential's quench.", "known_error": "It was 4% from the measured density (root mean square) in 45 oxide glasses and dense films.", "g_per_cm3": 6.21}, "thermal_conductivity": {"method": "Calculated by the harmonic theory of Allen and Feldman, in r²SCAN+rVV10 without spin, by our plane-wave PAW DFT code. That relaxed the cell's atoms again at its volume, to 0.003 eV/Å, and found its force constants by perturbation theory, at 500 eV and Γ. They were interpolated to 4×4×4 wavevectors, with the long-ranged forces of the Born charges. A mode's diffusivity sums its couplings to the others by the heat flux, and we gave that sum's delta function a Gaussian's standard deviation of 1.3 meV, which is four spacings of the lower half of the modes. The modes have Bose–Einstein statistics, and the structure is frozen at every temperature. Anharmonicity, the long free paths of sound waves, any electrons' heat and a film's interfaces are left out.", "known_error": "It usually reads low, and it failed its check on films. For about 55 bulk oxide glasses at room temperature, it gave a median 0.8 of the measured value, and 0.65 to 1.1 for eight in ten. About a quarter of those were measured as diffusivities, which we multiplied by our own heat capacities. For 19 oxide and nitride films the median was 0.8 too, but that range was 0.5 to 1.6, and it predicted the changes between one laboratory's films no better than assuming none. In–Zn and In–Ga–Zn oxides read 0.45 to 0.75, and no oxide of Hf or Zr could be checked. Other temperatures are nearly unchecked, and the cold values can be much lower still, as Si₃N₄'s was at 100 K.", "at_300_k_w_per_m_k": 0.63, "along_x_y_and_z_at_300_k_w_per_m_k": [0.644, 0.598, 0.649], "by_temperature_w_per_m_k": {"100 K": 0.327, "150 K": 0.437, "200 K": 0.52, "250 K": 0.583, "300 K": 0.63, "400 K": 0.694, "500 K": 0.733, "600 K": 0.758}}, "dielectric_response": {"method": "Perturbation theory in r²SCAN+rVV10 by our DFT code, on a shifted 2×2×2 mesh, with the ions' part from the harmonic modes at Γ. One soft mode can dominate that part in a cell.", "known_error": "These weren't themselves checked against measurements. In 356 oxide cells both constants were a median 2% above those of a method in VASP, whose static constant erred by about 25% against measured oxides. That one was 1.6 to 1.8 times too high for five of nine films with much La or Zr, and only 0.4 to 0.6 of the four highest measured constants, those of Nb₂O₅, SrTa₂O₆, LaLuO₃ and a bismuth borate.", "electronic_dielectric_constant": 3.33, "static_dielectric_constant": 10.9, "mean_born_charges_e": {"Hf": 4.68, "O": -2.09, "Si": 3.48}}, "run_times": ["r²SCAN+rVV10 relaxation, perturbation theory with a field and Allen–Feldman sums in our DFT code (102 atoms): 734 s on 16 vCPUs (AMD EPYC)."]}